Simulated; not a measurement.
{"series": "Wet etching by water, with 3 further water molecules: MF₃–NHM(OH)₃", "what_changes": "the element M", "about": "These values are gathered from the members' own records, and the series may have further members that aren't given here. A pair of members is compared in the methods that have both. The methods disagree on it if two put it in opposite orders, each by more than any stated margin, and it's otherwise too close to tell if one is within that margin. Signs are counted likewise. A percentage is null where the mean size is within the margin. Agreement between methods doesn't show that they're right.", "quantities": [{"quantity": "the free-energy barrier at 25 °C, in kJ/mol, as the largest rise from the separate reactants, their complex or an intermediate", "methods_and_checks": ["Each cluster is a free molecule, whose name gives the bond that breaks after a dash, or as atoms 1 and 2 of its SMILES, and one step's rate isn't a film's etch rate. The functionals' values are def2-TZVPD single points by PySCF 2.15.1, in SMD water unless another continuum is named, on B3LYP-D4's structures, which a learned potential proposed, and with B3LYP-D4's vibrations. Any CCSD(T) is Psi4 1.11's DLPNO, with MP2's correction to the basis limit and ωB97M-V's solvation. The separate reactants are the cluster alone, and the etchant with its waters, each at 1 mol/L but for water, which is pure. Every method's barrier is along the path whose top is the lowest found by ωB97M-V, though it may start from a minimum beside that path, and every method's highest free energy is on that same path, which needn't be the lowest by the other methods. These calculations missed their check against measurements. ωB97M-V's barriers are 13 kJ/mol (17%) off on average for molecules in water, and order 49 of 53 clearly different pairs rightly, but its differences are about as far off as the measured ones are large. Against films' etch rates it's 27 kJ/mol (30%) off for Si, Ge and their compounds, and 44 (54%) too low for metals' oxides. It orders only 24 of 35 clear pairs of films rightly, and wrongly makes nitride faster than silica in dilute HF, and Ge slower than Si in H₂O₂.", {"for": ["SnF₃–NHSn(OH)₃", "TiF₃–NHTi(OH)₃", "ZrF₃–NHZr(OH)₃", "HfF₃–NHHf(OH)₃"], "about": "A metal starts with at most four neighbours here, fewer than it has in many solids, and so may react far more easily than its film. Its levels include its uptake of water, which is taken to be fast, so they aren't like for like with a nonmetal's. It can take up only the case's own few waters, which it shares with any second metal, so it may still have too few."}], "members": [{"member": "SiF₃–NHSi(OH)₃", "note": "Associative.", "ωB97M-V": 17.9, "PBE0-D3(BJ)": 16.7, "r²SCAN-D4": 16.2, "LC-ωPBE-D3(BJ)": 20.0, "ωB97M-V in C-PCM": 25.9}, {"member": "GeF₃–NHGe(OH)₃", "note": "Associative.", "ωB97M-V": 42.4, "PBE0-D3(BJ)": 40.1, "r²SCAN-D4": 43.4, "LC-ωPBE-D3(BJ)": 44.4, "ωB97M-V in C-PCM": 29.4}, {"member": "SnF₃–NHSn(OH)₃", "note": "Hydrolysis.", "ωB97M-V": 84.0, "PBE0-D3(BJ)": 85.6, "r²SCAN-D4": 90.0, "LC-ωPBE-D3(BJ)": 91.5, "ωB97M-V in C-PCM": 86.4}, {"member": "TiF₃–NHTi(OH)₃", "note": "Hydrolysis.", "ωB97M-V": 30.3, "PBE0-D3(BJ)": 34.2, "r²SCAN-D4": 30.0, "LC-ωPBE-D3(BJ)": 32.9, "ωB97M-V in C-PCM": 31.2}, {"member": "ZrF₃–NHZr(OH)₃", "note": "Hydrolysis.", "ωB97M-V": 58.3, "PBE0-D3(BJ)": 52.8, "r²SCAN-D4": 54.1, "LC-ωPBE-D3(BJ)": 61.1, "ωB97M-V in C-PCM": 66.1}, {"member": "HfF₃–NHHf(OH)₃", "note": "Hydrolysis.", "ωB97M-V": 60.2, "PBE0-D3(BJ)": 56.1, "r²SCAN-D4": 57.2, "LC-ωPBE-D3(BJ)": 65.3, "ωB97M-V in C-PCM": 72.5}], "agreement": {"margin": 4.0, "all methods": {"on_each_member's_sign": {"agree": 6, "disagree": 0}, "on_each_pair's_order": {"agree": 12, "disagree": 0, "too_close_to_tell": 3}}, "PBE0-D3(BJ) against ωB97M-V": {"on_each_member's_sign": {"agree": 6, "disagree": 0}, "on_each_pair's_order": {"agree": 14, "disagree": 0, "too_close_to_tell": 1}, "mean_difference": -1.27, "mean_absolute_difference_as_percent_of_the_mean_size": 6.3, "mean_absolute_difference_in_changes_between_members_as_percent_of_their_mean_size": 15.0}, "r²SCAN-D4 against ωB97M-V": {"on_each_member's_sign": {"agree": 6, "disagree": 0}, "on_each_pair's_order": {"agree": 14, "disagree": 0, "too_close_to_tell": 1}, "mean_difference": -0.367, "mean_absolute_difference_as_percent_of_the_mean_size": 5.5, "mean_absolute_difference_in_changes_between_members_as_percent_of_their_mean_size": 14.8}, "LC-ωPBE-D3(BJ) against ωB97M-V": {"on_each_member's_sign": {"agree": 6, "disagree": 0}, "on_each_pair's_order": {"agree": 14, "disagree": 0, "too_close_to_tell": 1}, "mean_difference": 3.68, "mean_absolute_difference_as_percent_of_the_mean_size": 7.5, "mean_absolute_difference_in_changes_between_members_as_percent_of_their_mean_size": 8.4}, "ωB97M-V in C-PCM against ωB97M-V": {"on_each_member's_sign": {"agree": 6, "disagree": 0}, "on_each_pair's_order": {"agree": 12, "disagree": 0, "too_close_to_tell": 3}, "mean_difference": 3.07, "mean_absolute_difference_as_percent_of_the_mean_size": 15.1, "mean_absolute_difference_in_changes_between_members_as_percent_of_their_mean_size": 35.1}}}, {"quantity": "the path's highest free energy above the separate reactants at 25 °C, in kJ/mol", "methods_and_checks": ["Each cluster is a free molecule, whose name gives the bond that breaks after a dash, or as atoms 1 and 2 of its SMILES, and one step's rate isn't a film's etch rate. The functionals' values are def2-TZVPD single points by PySCF 2.15.1, in SMD water unless another continuum is named, on B3LYP-D4's structures, which a learned potential proposed, and with B3LYP-D4's vibrations. Any CCSD(T) is Psi4 1.11's DLPNO, with MP2's correction to the basis limit and ωB97M-V's solvation. The separate reactants are the cluster alone, and the etchant with its waters, each at 1 mol/L but for water, which is pure. Every method's barrier is along the path whose top is the lowest found by ωB97M-V, though it may start from a minimum beside that path, and every method's highest free energy is on that same path, which needn't be the lowest by the other methods. These calculations missed their check against measurements. ωB97M-V's barriers are 13 kJ/mol (17%) off on average for molecules in water, and order 49 of 53 clearly different pairs rightly, but its differences are about as far off as the measured ones are large. Against films' etch rates it's 27 kJ/mol (30%) off for Si, Ge and their compounds, and 44 (54%) too low for metals' oxides. It orders only 24 of 35 clear pairs of films rightly, and wrongly makes nitride faster than silica in dilute HF, and Ge slower than Si in H₂O₂.", {"for": ["SnF₃–NHSn(OH)₃", "TiF₃–NHTi(OH)₃", "ZrF₃–NHZr(OH)₃", "HfF₃–NHHf(OH)₃"], "about": "A metal starts with at most four neighbours here, fewer than it has in many solids, and so may react far more easily than its film. Its levels include its uptake of water, which is taken to be fast, so they aren't like for like with a nonmetal's. It can take up only the case's own few waters, which it shares with any second metal, so it may still have too few."}], "members": [{"member": "SiF₃–NHSi(OH)₃", "ωB97M-V": 17.9, "PBE0-D3(BJ)": 16.7, "r²SCAN-D4": 15.9, "LC-ωPBE-D3(BJ)": 20.0, "ωB97M-V in C-PCM": 25.9}, {"member": "GeF₃–NHGe(OH)₃", "ωB97M-V": 16.5, "PBE0-D3(BJ)": 12.9, "r²SCAN-D4": 10.1, "LC-ωPBE-D3(BJ)": 18.0, "ωB97M-V in C-PCM": 22.0}, {"member": "SnF₃–NHSn(OH)₃", "ωB97M-V": -96.6, "PBE0-D3(BJ)": -81.3, "r²SCAN-D4": -111.7, "LC-ωPBE-D3(BJ)": -89.5, "ωB97M-V in C-PCM": -106.0}, {"member": "TiF₃–NHTi(OH)₃", "ωB97M-V": -56.6, "PBE0-D3(BJ)": -35.3, "r²SCAN-D4": -59.3, "LC-ωPBE-D3(BJ)": -47.1, "ωB97M-V in C-PCM": -62.4}, {"member": "ZrF₃–NHZr(OH)₃", "ωB97M-V": -118.4, "PBE0-D3(BJ)": -94.2, "r²SCAN-D4": -115.1, "LC-ωPBE-D3(BJ)": -116.7, "ωB97M-V in C-PCM": -156.3}, {"member": "HfF₃–NHHf(OH)₃", "ωB97M-V": -144.3, "PBE0-D3(BJ)": -117.4, "r²SCAN-D4": -138.2, "LC-ωPBE-D3(BJ)": -140.1, "ωB97M-V in C-PCM": -181.5}], "agreement": {"margin": 4.0, "all methods": {"on_each_member's_sign": {"agree": 6, "disagree": 0}, "on_each_pair's_order": {"agree": 13, "disagree": 0, "too_close_to_tell": 2}}, "PBE0-D3(BJ) against ωB97M-V": {"on_each_member's_sign": {"agree": 6, "disagree": 0}, "on_each_pair's_order": {"agree": 14, "disagree": 0, "too_close_to_tell": 1}, "mean_difference": 13.8, "mean_absolute_difference_as_percent_of_the_mean_size": 20.5, "mean_absolute_difference_in_changes_between_members_as_percent_of_their_mean_size": 18.7}, "r²SCAN-D4 against ωB97M-V": {"on_each_member's_sign": {"agree": 6, "disagree": 0}, "on_each_pair's_order": {"agree": 13, "disagree": 0, "too_close_to_tell": 2}, "mean_difference": -2.8, "mean_absolute_difference_as_percent_of_the_mean_size": 7.9, "mean_absolute_difference_in_changes_between_members_as_percent_of_their_mean_size": 10.8}, "LC-ωPBE-D3(BJ) against ωB97M-V": {"on_each_member's_sign": {"agree": 6, "disagree": 0}, "on_each_pair's_order": {"agree": 14, "disagree": 0, "too_close_to_tell": 1}, "mean_difference": 4.35, "mean_absolute_difference_as_percent_of_the_mean_size": 5.8, "mean_absolute_difference_in_changes_between_members_as_percent_of_their_mean_size": 4.6}, "ωB97M-V in C-PCM against ωB97M-V": {"on_each_member's_sign": {"agree": 6, "disagree": 0}, "on_each_pair's_order": {"agree": 14, "disagree": 0, "too_close_to_tell": 1}, "mean_difference": -12.8, "mean_absolute_difference_as_percent_of_the_mean_size": 23.1, "mean_absolute_difference_in_changes_between_members_as_percent_of_their_mean_size": 28.8}}}, {"quantity": "the free energy of the whole reaction with the neutral reagent, between separate molecules with no explicit water at 25 °C, in kJ/mol", "methods_and_checks": ["Each cluster is a free molecule, whose name gives the bond that breaks after a dash, or as atoms 1 and 2 of its SMILES, and one step's rate isn't a film's etch rate. The functionals' values are def2-TZVPD single points by PySCF 2.15.1, in SMD water unless another continuum is named, on B3LYP-D4's structures, which a learned potential proposed, and with B3LYP-D4's vibrations. Any CCSD(T) is Psi4 1.11's DLPNO, with MP2's correction to the basis limit and ωB97M-V's solvation. The separate reactants are the cluster alone, and the etchant with its waters, each at 1 mol/L but for water, which is pure.", "Against eight measured equilibria, ωB97M-V's net reactions are 28 kJ/mol (109%) too favourable for the four in which HF replaces a borate's OH, and 6 (47%) off on average for the rest."], "members": [{"member": "SiF₃–NHSi(OH)₃", "ωB97M-V": -31.3, "PBE0-D3(BJ)": -29.8, "r²SCAN-D4": -34.2, "LC-ωPBE-D3(BJ)": -28.2, "CCSD(T)": -32.3, "ωB97M-V in C-PCM": -35.0}, {"member": "GeF₃–NHGe(OH)₃", "ωB97M-V": -6.6, "PBE0-D3(BJ)": -5.9, "r²SCAN-D4": -9.8, "LC-ωPBE-D3(BJ)": -2.9, "CCSD(T)": -5.9, "ωB97M-V in C-PCM": -6.3}, {"member": "SnF₃–NHSn(OH)₃", "ωB97M-V": -7.0, "PBE0-D3(BJ)": -6.3, "r²SCAN-D4": -12.0, "LC-ωPBE-D3(BJ)": -3.6, "CCSD(T)": -4.6, "ωB97M-V in C-PCM": -8.9}, {"member": "TiF₃–NHTi(OH)₃", "note": "The form of [NH2][Ti]([OH])([OH])[OH] that is used has NH₃(Ti) and O(Ti) in place of the named form's NH₂(Ti) and OH(Ti), since none was found that is clearly lower by ωB97M-V.", "ωB97M-V": -84.0, "PBE0-D3(BJ)": -79.9, "r²SCAN-D4": -84.1, "LC-ωPBE-D3(BJ)": -92.1, "CCSD(T)": -102.0, "ωB97M-V in C-PCM": -77.6}, {"member": "ZrF₃–NHZr(OH)₃", "note": "The form of [NH2][Zr]([OH])([OH])[OH] that is used has NH₃(Zr) and O(Zr) in place of the named form's NH₂(Zr) and OH(Zr), since none was found that is clearly lower by ωB97M-V.", "ωB97M-V": -63.1, "PBE0-D3(BJ)": -61.6, "r²SCAN-D4": -67.0, "LC-ωPBE-D3(BJ)": -67.5, "CCSD(T)": -77.4, "ωB97M-V in C-PCM": -47.9}, {"member": "HfF₃–NHHf(OH)₃", "ωB97M-V": -58.1, "PBE0-D3(BJ)": -54.1, "r²SCAN-D4": -57.2, "LC-ωPBE-D3(BJ)": -59.4, "CCSD(T)": -55.1, "ωB97M-V in C-PCM": -58.6}], "agreement": {"margin": 4.0, "all methods": {"on_each_member's_sign": {"agree": 4, "disagree": 0, "too_close_to_tell": 2}, "on_each_pair's_order": {"agree": 13, "disagree": 1, "too_close_to_tell": 1}}, "PBE0-D3(BJ) against ωB97M-V": {"on_each_member's_sign": {"agree": 6, "disagree": 0}, "on_each_pair's_order": {"agree": 14, "disagree": 0, "too_close_to_tell": 1}, "mean_difference": 2.08, "mean_absolute_difference_as_percent_of_the_mean_size": 5.0, "mean_absolute_difference_in_changes_between_members_as_percent_of_their_mean_size": 4.6}, "r²SCAN-D4 against ωB97M-V": {"on_each_member's_sign": {"agree": 6, "disagree": 0}, "on_each_pair's_order": {"agree": 14, "disagree": 0, "too_close_to_tell": 1}, "mean_difference": -2.37, "mean_absolute_difference_as_percent_of_the_mean_size": 6.4, "mean_absolute_difference_in_changes_between_members_as_percent_of_their_mean_size": 7.1}, "LC-ωPBE-D3(BJ) against ωB97M-V": {"on_each_member's_sign": {"agree": 4, "disagree": 0, "too_close_to_tell": 2}, "on_each_pair's_order": {"agree": 14, "disagree": 0, "too_close_to_tell": 1}, "mean_difference": -0.6, "mean_absolute_difference_as_percent_of_the_mean_size": 9.6, "mean_absolute_difference_in_changes_between_members_as_percent_of_their_mean_size": 14.9}, "CCSD(T) against ωB97M-V": {"on_each_member's_sign": {"agree": 6, "disagree": 0}, "on_each_pair's_order": {"agree": 14, "disagree": 0, "too_close_to_tell": 1}, "mean_difference": -4.53, "mean_absolute_difference_as_percent_of_the_mean_size": 15.8, "mean_absolute_difference_in_changes_between_members_as_percent_of_their_mean_size": 26.9}, "ωB97M-V in C-PCM against ωB97M-V": {"on_each_member's_sign": {"agree": 6, "disagree": 0}, "on_each_pair's_order": {"agree": 13, "disagree": 1, "too_close_to_tell": 1}, "mean_difference": 2.63, "mean_absolute_difference_as_percent_of_the_mean_size": 11.2, "mean_absolute_difference_in_changes_between_members_as_percent_of_their_mean_size": 20.6}}}]}